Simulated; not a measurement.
{"formula": "Lu4PuN5", "space_group": "I4/mmm", "property": "orbital make-up of the electronic states", "method": {"name": "r²SCAN, with Löwdin's projections of the states", "program": "our DFT code", "known_error": "In our tests on 61 crystals, our DFT code and VASP agreed within 0.05 eV on a centre and 1 point on a share nine times in ten, but another choice of orbitals often changes a share by 10 to 60% of itself, and typically moves a centre by 0.1 eV, or by 0.3 for an early metal's d and 0.7 for a metal's p."}, "notes": ["Our DFT code projects the states on free atoms' orbitals, made orthogonal by Löwdin's method, and our own script averages over energy, so counts and shares are approximate.", "A shell's centre is the mean energy of the middle 80% of its filled states, over all its element's atoms, and its marks are the means around their 10% and 90% points. Its count includes its share of the bonds, so a formally empty shell has one too.", "What a shell has below the lowest energy that is counted, as in the 2s bands of N, O and F, is left out, so its count can be short.", "Energies are from the Fermi level, and states are counted down to −12 eV. A shell may have gaps between its marks, so its centre is a mean and needn't be a level. Weight in a distant band can pull a mark far out, and the centre too.", "In reality the 5f states of Pu are much changed by spin–orbit coupling and by correlation, which are left out, so their figures are only a rough guide.", "Densities of states are of both spins, and are converged to about 5%, except beside narrow peaks and in dips. Those at the Fermi level are averaged over about 0.1 eV, so beside a steep edge they take in its tail.", "The rest of the states lies in shells that aren't named, such as most elements' outer s, or in no orbital, as between the atoms. Most metals' empty p shells aren't projected on, so their neighbours' counts and shares take in part of that weight.", "The d shells of Lu and Pu are wide enough to take in part of the neighbours' states, so their weight in the filled states and at the Fermi level can be too high.", "r²SCAN puts Lu's filled 4f levels too high, so their centre is too shallow.", "These states are calculated without spin–orbit coupling, which would split Lu 4f.", "The remaining notes are on the crystal's structure and ground state.", "A partly filled 5f shell has several states in r²SCAN, and a calculation can end in one that is up to 0.1 eV per atom above the lowest, with another gap and another ranking of the magnetic orders. In our tests, r²SCAN's volumes for metals with moments on plutonium ran from 6% too small to 10% too large.", "The ground state's moments on plutonium are the spins alone, without the orbital moments that spin–orbit coupling brings. The real moments on plutonium, and their order, may be quite different, and in many such metals they vanish.", "DFT can miss strong correlation in the 5f bands of plutonium, so the real states at the Fermi level may be quite different.", "r²SCAN can give a metal moments that are too large, or that the real one lacks, and can choose the wrong order."], "caution": "The crystal's structure or ground state is in some doubt; see the notes after the results.", "values": {"filled_shells": {"Lu 5d": {"electrons_per_atom": 1.5, "centre_eV": -3.27, "lower_mark_eV": -5.0, "upper_mark_eV": -1.6}, "Lu 4f": {"electrons_per_atom": 14.0, "centre_eV": -4.02, "lower_mark_eV": -4.2, "upper_mark_eV": -3.7}, "Pu 6d": {"electrons_per_atom": 1.7, "centre_eV": -3.4, "lower_mark_eV": -5.2, "upper_mark_eV": -0.9}, "Pu 5f": {"electrons_per_atom": 5.1, "centre_eV": -0.98, "lower_mark_eV": -3.0, "upper_mark_eV": -0.3}, "N 2p": {"electrons_per_atom": 4.1, "centre_eV": -3.24, "lower_mark_eV": -4.8, "upper_mark_eV": -1.9}}, "states_at_the_fermi_level_per_eV_per_atom": 0.049, "mean_states_per_eV_per_atom_in_ranges_from_the_fermi_level": {"−1.5 to 0 eV": 0.36, "−0.3 to 0 eV": 0.29, "0 to 0.3 eV": 0.053, "0 to 1.5 eV": 0.25}, "shares_at_the_fermi_level_percent": {"Pu 5f": 43, "Lu 5d": 24, "Pu 6d": 17, "N 2p": 14, "Lu 4f": 1, "the rest": 2}, "states_at_the_fermi_level_per_eV_per_atom_of_its_element": {"Lu 5d": 0.029, "Lu 4f": 0.001, "Pu 6d": 0.081, "Pu 5f": 0.21, "N 2p": 0.014}}, "structure": {"cell": {"a": 3.383, "c": 23.933}, "sites": [["Lu", "4e", 0, 0, 0.201], ["Lu", "4e", 0, 0, 0.3965], ["Pu", "2a", 0, 0, 0], ["N", "2b", 0, 0, 0.5], ["N", "4e", 0, 0, 0.1026], ["N", "4e", 0, 0, 0.2995]], "relaxed_in": "r²SCAN", "starting_structure": "a calculated one, made by putting other elements into a structure from the Materials Project or the Crystallography Open Database and relaxing it with the learned potential PET-OMat"}, "ground_state": {"method": "r²SCAN", "program": "our DFT code", "energy_above_hull_meV_per_atom": 19, "magnetic_order": "antiferromagnetic"}, "notes_on_the_results": {"notes": ["Within 1.5 eV of the Fermi level the density of states, per eV and atom and averaged over about 0.1 eV, is highest (0.72) at −0.55 eV. It stays above half of that from −0.78 to −0.18 eV. Within 1.5 eV of the Fermi level it is lowest (0.039) at +0.05 eV.", "The remaining notes are on the crystal's structure and ground state.", "A distortion to a lower symmetry strains the crystal by up to 0.2%, which is averaged out in the structure that is given.", "The ground state's bands, in r²SCAN, touch or overlap only slightly, and that functional can close a real gap.", "Spin–orbit coupling takes the ground state's density of states at the Fermi level from 0.05 to 0.13 per eV per atom."]}, "run_times": {"this_property": ["Our DFT code, r²SCAN single point with density of states (20 atoms, 363 k-points, 1,083-point k-mesh for the density of states, spin-polarised): 3.8 min on 16 vCPUs (Intel Xeon)."]}}